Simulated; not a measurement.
{"formula": "Mn2Ni2IrPtAl2", "space_group": "P-4m2", "property": "magnetic ground state among collinear orders", "method": {"name": "r²SCAN", "program": "dft", "known_error": "On metals of V to Ni other than oxides and halides in our tests, it told rightly whether a magnet has a net moment or is an antiferromagnet in 82 of 96, made strong magnets' net moments 14% too large on average, and gave moments to 13 of 22 that have no magnetic order. Its competing phases and elements may have used any of our builds. Put on one zero, their energies agreed within 0.13 meV per atom in nine of ten, but about one magnetic run in fifty ended in another state."}, "notes": ["The moments are spins alone, and a site's is that within a sphere whose radius is about 0.4 of its atom's shortest bond.", "A label such as Ni1 counts that element's sites, in the structure's order.", "The values with spin–orbit coupling rest on a further run, with no atom moved and the spins started along c. All the others leave it out.", "Moments that are too large can reverse the polarisation's sign, as they do in iron.", "In our tests r²SCAN made most magnetic metals' net moments too large, a few by over half. A weak moment can be several times too large, and even a large one may not be real."], "caution": "Some of these results are doubtful; see the notes after them.", "values": {"magnetic_order": "ferromagnetic", "kind_of_order_is_decided_in_this_method": true, "net_moment_μB_per_formula_unit": 9.72, "magnetisation_T": 1.07, "site_moments_μB": {"Mn": 3.78, "Ni1": 0.76, "Ni2": 0.74, "Ir": 0.45, "Pt": 0.25}, "spin_polarisation_at_fermi_level_percent": -27, "with_spin_orbit": {"sizes_of_spin_moments_μB": {"Mn": 3.78, "Ni": 0.76, "Ir": 0.44, "Pt": 0.26}, "net_spin_moment_μB_per_formula_unit": 9.74}, "without_it_on_the_same_k_points": {"sizes_of_spin_moments_μB": {"Mn": 3.79, "Ni": 0.75, "Ir": 0.46, "Pt": 0.26}, "net_spin_moment_μB_per_formula_unit": 9.78}, "list_of_orders": [{"order": "parallel spins", "energy_meV_per_magnetic_atom": 0}, {"order": "spins opposed in none of the Mn–Mn pairs at 4.17 Å, none at 4.22 Å and all at 4.26 Å", "energy_meV_per_magnetic_atom": 47}, {"order": "spins opposed in none of the Mn–Mn pairs at 4.17 Å, all at 4.22 Å and all at 4.26 Å", "energy_meV_per_magnetic_atom": 53}, {"order": "spins opposed in half of the Mn–Mn pairs at 4.17 Å, 1/4 at 4.22 Å and 1/4 at 4.26 Å", "energy_meV_per_magnetic_atom": 56}, {"order": "spins opposed in all of the Mn–Mn pairs at 4.17 Å, half at 4.22 Å and half at 4.26 Å", "energy_meV_per_magnetic_atom": 56}]}, "structure": {"cell": {"a": 4.189, "c": 6.043}, "sites": [["Mn", "2g", 0, 0.5, 0.2483], ["Ni", "1a", 0, 0, 0], ["Ni", "1c", 0.5, 0.5, 0.5], ["Ir", "1b", 0.5, 0.5, 0], ["Pt", "1d", 0, 0, 0.5], ["Al", "2g", 0, 0.5, 0.7539]], "relaxed_in": "r²SCAN", "starting_structure": "a calculated one from the Open Quantum Materials Database"}, "ground_state": {"method": "r²SCAN", "program": "dft", "energy_above_hull_meV_per_atom": 26}, "notes_on_the_results": {"notes": ["By their coarse meshes of k-points, the list's energies can be several meV off.", "The polarisation is averaged over about 0.1 eV, and is negative since it favours the minority spin.", "This is the lowest state found from ten collinear starts. The list's distances and energies, per Mn or Ni atom, are from rougher runs with fewer k-points, on the structure relaxed from parallel spins. One opposed order ends in a cell of another shape, which differs from this one by a strain of up to 11%, and lies 12.4 meV per Mn or Ni atom above this state. That isn't a coupling of the spins. An order that turns over less often, as with two layers up and two down, or unevenly, as with one spin in four, lies closer to parallel spins, at +12.4 meV per Mn or Ni atom with the full k-points, but isn't counted as the best other state. At least one more order whose period is longer than the shortest in its direction lies closer too, and isn't counted either. The list leaves out further states, from +56 up."]}}